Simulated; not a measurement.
{"formula": "BaPdTe", "space_group": "I4_1md", "property": "piezoelectric response", "method": {"name": "r²SCAN+rVV10, from the Berry phases and stresses of strained cells, the Born charges and the vibrations at Γ, at 0 K, with the response to a field in r²SCAN", "program": "dft", "known_error": "In our tests of r²SCAN on three crystals like wurtzite, d₃₃ was 2 to 20% from the measured one, and a soft crystal's coefficients, or those whose electrons' and atoms' parts largely cancel, can be much further off."}, "notes": ["The coefficients are the independent ones of one domain, in Voigt's notation, with x along a and y in the plane of a and b. e is for a held strain, and d for a free crystal. Both change sign in the inverted crystal.", "The values leave out spin–orbit coupling.", "The remaining notes are on the crystal's structure and ground state.", "Without spin–orbit coupling, a narrow gap in r²SCAN+rVV10 of a compound of Sb, Te, Hg or Tl can be too wide as well as too narrow."], "values": {"largest_longitudinal_e_C_per_m2": 0.42, "largest_longitudinal_d_pC_per_N": 6.3, "largest_shear_d_pC_per_N": 11.7, "size_of_hydrostatic_d_pC_per_N": 0.6, "largest_longitudinal_g_mV_m_per_N": 41.0, "largest_thickness_coupling_k2_percent": 1.0, "largest_shear_thickness_coupling_k2_percent": 2.0, "largest_clamped_film_e31f_C_per_m2": 0.43, "largest_harvesting_figure_GPa": 1.3, "e_C_per_m2": {"e15": 0.25, "e31": 0.16, "e33": -0.42}, "d_pC_per_N": {"d15": 11.7, "d31": 3.5, "d33": -6.3}, "elastic_constants_GPa": {"C11": 93.5, "C12": 33.3, "C13": 43.4, "C33": 113, "C44": 21.7, "C66": 25.2}}, "structure": {"cell": {"a": 4.625, "c": 16.292}, "sites": [["Ba", "4a", 0, 0, 0], ["Pd", "4a", 0, 0, 0.4178], ["Te", "4a", 0, 0, 0.584]], "relaxed_in": "r²SCAN+rVV10", "starting_structure": "a calculated one from the Alexandria database"}, "ground_state": {"method": "r²SCAN+rVV10", "program": "dft", "energy_above_hull_meV_per_atom": 60, "magnetic_order": "none"}, "notes_on_the_results": {"notes": ["The longitudinal e is largest in size along c, at −0.42 C/m². Of that, +0.03 comes from the electrons with the atoms held, and −0.45 from the atoms' shifts, to which the vibration at 86 cm⁻¹ (61% Ba, 29% Pd and 10% Te, by kinetic energy) gives −0.56.", "A plate's most nearly longitudinal thickness vibration has a coupling k² of up to 1.0%, with the plate's normal along c. Along it, the static permittivity with the cell held is 17.1, and the stiffness against stretching is 113 GPa. A shear thickness vibration's k² is up to 2.0%, with the normal along any direction normal to c. Its motion is along (x, y, z) = (0.00, 0.00, 1.00) if the normal lies along x, with an e of 0.25 C/m² in size and a stiffness at zero field of 21.7 GPa. The static permittivity along that normal is 16.4.", "In a film that its substrate holds in the plane, the transverse coefficient e₃₁,f, which is the charge on its faces for a stretch in the plane, is up to 0.43 C/m² in size, with the film's normal along any direction 63° from c. With that normal, e₃₁,f is −0.43 C/m² for a stretch along (x, y, z) = (−0.46, 0.00, 0.89) if the normal lies between x and z, against −0.01 for one across that. Of the −0.43, +0.05 comes from the electrons with the atoms held, and −0.48 from the atoms' shifts, to which the vibration at 102 cm⁻¹ (51% Ba and 45% Te, by kinetic energy) gives −0.27. The harvesting figure e₃₁,f²/ε is up to 1.3 GPa, with the normal along (x, y, z) = (0.63, 0.63, 0.45), where the film's relative permittivity is 16.6.", "In size, the largest longitudinal d is 6.3 pC/N, along c. The largest voltage coefficient g of a plate with electrodes on its faces, which is d over the free crystal's permittivity, both along its normal, is 41.0 mV m/N, along c. The largest shear coefficient of any cut is 11.7 pC/N in size, with the field along any direction normal to c, and the shear in a plane that contains the field. The hydrostatic coefficient, which is the polarisation that an equal pressure on all sides gives, is 0.6 pC/N in size. For a field along the polar axis, in whichever sense gives the larger result, the least of the three principal strain coefficients is −3.5 pC/N.", "The remaining notes are on the crystal's structure and ground state.", "Another structure of this formula, one from Alexandria in space group P6_3/mmc, lies 11 meV per atom below the crystal."]}, "run_times": {"this_property": ["r²SCAN+rVV10 finite-difference Γ-point phonons with their ground state (6 atoms, 243 k-points): 31 s on 16 vCPUs (AMD EPYC).", "r²SCAN DFPT permittivity and Born charges with their ground state (6 atoms, 243 k-points, further k-points of its own for the field's response): 34 s on 16 vCPUs (AMD EPYC).", "r²SCAN+rVV10 single point with Berry-phase polarisation (6 atoms, 10×10×10 k-mesh): 79 s on 4 vCPUs (Intel Xeon).", "r²SCAN+rVV10 single point with Berry-phase polarisation, 4 runs (6 atoms, 10×10×10 k-mesh): 10 to 30 s each on 16 vCPUs (AMD EPYC), summing to 74 s.", "Together these used 42 vCPU-minutes."]}}